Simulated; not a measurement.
{"formula": "La2Cu3Ga4Al", "space_group": "P-4m2", "property": "orbital make-up of the electronic states", "method": {"name": "r²SCAN, with Löwdin's projections of the states", "program": "our DFT code", "known_error": "In our tests on 61 crystals, our DFT code and VASP agreed within 0.05 eV on a centre and 1 point on a share nine times in ten, but another choice of orbitals often changes a share by 10 to 60% of itself, and typically moves a centre by 0.1 eV, or by 0.3 for an early metal's d and 0.7 for a metal's p."}, "notes": ["Our DFT code projects the states on free atoms' orbitals, made orthogonal by Löwdin's method, and our own script averages over energy, so counts and shares are approximate.", "A shell's centre is the mean energy of the middle 80% of its filled states, over all its element's atoms, and its marks are the means around their 10% and 90% points. Its count includes its share of the bonds, so a formally empty shell has one too.", "Energies are from the Fermi level, and states are counted down to −12 eV, or −17 for La 5d, Ga 4s, Ga 4p and Al 3p. A shell may have gaps between its marks, so its centre is a mean and needn't be a level. Weight in a distant band can pull a mark far out, and the centre too.", "Densities of states are of both spins, and are converged to about 5%, except beside narrow peaks and in dips. Those at the Fermi level are averaged over about 0.1 eV, so beside a steep edge they take in its tail.", "The rest of the states lies in shells that aren't named, such as most elements' outer s, or in no orbital, as between the atoms. Most metals' empty p shells aren't projected on, so their neighbours' counts and shares take in part of that weight.", "The d shell of La is wide enough to take in part of the neighbours' states, so its weight in the filled states and at the Fermi level can be too high.", "The f shell of La is empty in the free atom, so its count is mixed in from other states, and its weight in the filled states and at the Fermi level depends much on the projection."], "structure": {"cell": {"a": 4.23, "c": 10.462}, "sites": [["La", "2g", 0, 0.5, 0.2552], ["Cu", "1a", 0, 0, 0], ["Cu", "2g", 0, 0.5, 0.6259], ["Ga", "1c", 0.5, 0.5, 0.5], ["Ga", "1d", 0, 0, 0.5], ["Ga", "2g", 0, 0.5, 0.8602], ["Al", "1b", 0.5, 0.5, 0]], "relaxed_in": "r²SCAN", "starting_structure": "a calculated one from the Alexandria database"}, "values": {"filled_shells": {"La 5d": {"electrons_per_atom": 2.2, "centre_eV": -2.28, "lower_mark_eV": -6.7, "upper_mark_eV": -0.3}, "La 4f": {"electrons_per_atom": 0.2, "centre_eV": -1.69, "lower_mark_eV": -4.6, "upper_mark_eV": -0.2}, "Cu 3d": {"electrons_per_atom": 9.7, "centre_eV": -3.24, "lower_mark_eV": -3.9, "upper_mark_eV": -2.4}, "Ga 4s": {"electrons_per_atom": 1.2, "centre_eV": -6.4, "lower_mark_eV": -8.7, "upper_mark_eV": -2.0}, "Ga 4p": {"electrons_per_atom": 2.4, "centre_eV": -2.61, "lower_mark_eV": -6.7, "upper_mark_eV": -0.5}, "Al 3p": {"electrons_per_atom": 2.2, "centre_eV": -3.48, "lower_mark_eV": -7.6, "upper_mark_eV": -0.8}}, "states_at_the_fermi_level_per_eV_per_atom": 0.39, "mean_states_per_eV_per_atom_in_ranges_from_the_fermi_level": {"−1.5 to 0 eV": 0.54, "−0.3 to 0 eV": 0.44, "0 to 0.3 eV": 0.39, "0 to 1.5 eV": 0.3}, "shares_at_the_fermi_level_percent": {"La 5d": 37, "Ga 4p": 35, "Cu 3d": 9, "Al 3p": 4, "La 4f": 4, "Ga 4s": 3, "the rest": 7}, "states_at_the_fermi_level_per_eV_per_atom_of_its_element": {"La 5d": 0.74, "La 4f": 0.074, "Cu 3d": 0.12, "Ga 4s": 0.03, "Ga 4p": 0.35, "Al 3p": 0.16}}, "ground_state": {"method": "r²SCAN", "program": "our DFT code", "energy_above_hull_meV_per_atom": 34, "magnetic_order": "none"}, "notes_on_the_results": {"notes": ["Within 1.5 eV of the Fermi level the density of states, per eV and atom and averaged over about 0.1 eV, is highest (0.72) at −0.90 eV. Within 1.5 eV of the Fermi level it is lowest (0.18) at +1.30 eV."]}, "run_times": {"this_property": ["Our DFT code, r²SCAN single point with density of states (10 atoms, 324 k-points, 1,792-point k-mesh for the density of states): 32 s on 16 vCPUs (AMD EPYC)."]}}